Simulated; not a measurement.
{"formula": "VS2", "space_group": "R3m", "property": "Bader charges", "method": {"name": "r²SCAN+rVV10, with Bader's analysis of the density", "program": "our DFT code", "known_error": "In our tests on over 100 crystals, our DFT code's and VASP's mean charges of an element differed by 0.01 e in the median, and by about 0.3 e at most, in perchlorates, where our DFT code's match a calculation with all the electrons."}, "notes": ["A Bader charge is not an oxidation state: in a salt it's usually smaller, and in an alloy it also counts how the atoms share the space.", "Our own script averages the atoms' charges, and gives any maximum of the density on a bond between two like atoms of a non-metal or metalloid to those atoms.", "The remaining notes are on the crystal's structure and ground state.", "r²SCAN+rVV10 can choose the wrong magnetic order, or give one to a crystal that really has none."], "caution": "The crystal's structure or ground state is in some doubt; see the notes after the results.", "values": {"mean_charges_e": {"V": 1.51, "S": -0.76}, "mean_basin_volumes_Å3": {"V": 8.8, "S": 22.1}}, "structure": {"cell": {"a": 3.175, "c": 18.193}, "sites": [["V", "3a", 0, 0, 0], ["S", "3a", 0, 0, 0.2521], ["S", "3a", 0, 0, 0.4148]], "relaxed_in": "r²SCAN+rVV10", "starting_structure": "a calculated one from the Alexandria database"}, "ground_state": {"method": "r²SCAN+rVV10", "program": "our DFT code", "energy_above_hull_meV_per_atom": 13, "magnetic_order": "antiferromagnetic", "kind_of_order_is_decided_in_this_method": false}, "notes_on_the_results": {"notes": ["The remaining notes are on the crystal's structure and ground state.", "The magnetic order is undecided, since the lowest states are too close to rank with confidence.", "Calculated moments can open a gap as narrow as this crystal's in one that is really a metal, as r²SCAN's do in TaSe₂, though a real gap may also be wider."]}, "run_times": {"this_property": ["Our DFT code, r²SCAN+rVV10 single point with Bader charges (6 atoms, 2,312 k-points, spin-polarised): 43 s on 16 vCPUs (AMD EPYC)."]}}